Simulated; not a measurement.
{"formula": "HgCd2S3", "space_group": "Cmc2_1", "property": "point defect", "of": {"defect": "S vacancy", "site": ["S", "4a", 0, 0.1683, 0.6216]}, "method": {"name": "HSE06 supercell at one k-point, with the atoms held where r²SCAN+rVV10 left them after a search in PBEsol, and corrected for its size", "program": "VASP 6.6.1, with our DFT code for the band gap and the permittivities, and pydefect 0.10.1 for the correction", "known_error": "Seven anion vacancies' levels were 0.5 eV from measured ones on average."}, "notes": ["Only the nearest neighbours are listed, so longer bonds may be left out.", "The remaining notes are on the crystal's structure and ground state.", "Without spin–orbit coupling, a narrow gap in r²SCAN+rVV10 of a compound of Sb, Te, Hg or Tl can be too wide as well as too narrow."], "caution": "Some of these results are doubtful; see the notes after them.", "values": {"host_band_gap_eV": 1.61, "stable_charges": [2, 0], "further_charges_may_be_stable": true, "transition_levels": [{"charges": "+2/0", "above_valence_band_eV": 1.0, "below_conduction_band_eV": 0.61}]}, "structure": {"cell": {"a": 12.447, "b": 7.189, "c": 6.767}, "sites": [["Hg", "4a", 0, 0.1678, 0], ["Cd", "8b", 0.1669, 0.3331, 0.4997], ["S", "4a", 0, 0.1683, 0.6216], ["S", "8b", 0.1679, 0.3351, 0.125]], "relaxed_in": "r²SCAN+rVV10", "starting_structure": "a calculated one from the Alexandria database"}, "ground_state": {"method": "r²SCAN+rVV10", "program": "our DFT code", "energy_above_hull_meV_per_atom": 17, "magnetic_order": "none"}, "notes_on_the_results": {"notes": ["Charges from +2 to 0 were calculated, in a supercell of 48 atoms whose images lie 9.9 Å apart. There, at one mean-value k-point, away from Γ, VASP relaxed nine defect structures with PBEsol, and then, with r²SCAN+rVV10, the best at each charge that the defect held. A relaxation stops, often at its first step in the second functional, once it is predicted to gain under 4 meV more in the first or 8 meV in the second, and that gain is counted. One that runs out of steps may have up to 50 meV left. The size correction (after Kumagai and Oba) uses a static permittivity of 11.0 to 12.2 by axis. Of two sites it is on the one that is lowest at a charge of +2, by 0.17 eV in PBEsol. Its other charges were started only there, and on another site its levels may differ.", "VASP then ran HSE06 on two of the defect's structures and on the perfect cell, with the atoms held. Those are the states that were stable in r²SCAN or might become so, and the hybrid hasn't tested any other charge. The valence-band top is the perfect cell's highest level, moved by r²SCAN's step from its k-point to the true top, and the gap of 1.6 eV is HSE06's by our DFT code. These values leave out spin–orbit coupling, which narrows the ground state's gap by 0.02 eV.", "As the Fermi level rises through the gap, the defect's charge goes from +2 to 0. (+2/0) lies 1.00 eV above the valence-band top and 0.61 eV below the conduction-band bottom. It takes more than one electron at once (negative U), and there the charge +1 lies 0.56 eV higher by a hydrogen-like estimate. No negative state was found to be stable in the gap.", "Counting from the valence-band top, the study from r²SCAN+rVV10's energies, in the same gap, has (+2/0) at 0.71 eV.", "At a charge of +2, its 2 nearest Cd (at first 2.53 Å away) move about 0.6 Å outwards, and its 2 nearest Hg (at first 2.56 Å away) move about 0.6 Å outwards. At a charge of 0, one Hg atom nearby moves 1.3 Å towards the site, and then has 3 S at 2.90 to 2.95 Å and 2 Cd at 2.94 Å.", "No run was made at a negative charge, since the search stops where PBEsol shows no level of the defect's own for more electrons, so such a state isn't ruled out."]}, "run_times": {"this_property": ["Our DFT code, r²SCAN single point, 2 runs (12 atoms): 9 s (36 k-points) and 24 s (128 k-points) on 4 vCPUs (AMD EPYC).", "Our DFT code, r²SCAN single point with band energies, 2 runs (12 atoms, 36 k-points): 11 s (bands at 4 k-points) and 29 s (bands at 55 k-points) on 4 vCPUs (AMD EPYC).", "Our DFT code, HSE06 single point (12 atoms, 64 k-points): 2.5 min on 16 vCPUs (Intel Xeon).", "Our DFT code, r²SCAN single point with band energies (12 atoms, 64 k-points, bands at 4 k-points): 25 s on 4 vCPUs (Intel Xeon).", "Our DFT code, r²SCAN DFPT Γ-point phonons, permittivity and Born charges with their ground state (12 atoms, 96 k-points, 336-point k-mesh for the density and further k-points of its own for the field's response): 4.8 min on 16 vCPUs (Intel Xeon).", "pydefect, finite-size charge corrections, 8 runs: 1 to 2 s each on 4 vCPUs, summing to 14 s.", "Its runs, timed or not, include those on the perfect crystal, and the semilocal search for the defect's structures."]}}